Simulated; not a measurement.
{"formula": "SrMgZn2Ga2", "space_group": "P-3m1", "property": "plasma frequency and Fermi velocity", "method": {"name": "r²SCAN", "program": "The DFT code and BoltzTraP2 26.3.1", "known_error": "In our tests on 28 metals, its plasma frequencies missed the measured ones by 13% in the median and were mostly too high, most of all in the magnets Fe and FeSn, at 1.7 and 2.6 times the measured."}, "notes": ["BoltzTraP2 interpolated the bands from 211 irreducible k-points. The sums over the Fermi surface are at 300 K, without spin–orbit coupling. The plasma frequency is Drude's, unscreened. All electrons are taken to have one mean free path λ, which isn't calculated. Correlations that make electrons heavier are left out."], "structure": {"cell": {"a": 4.373, "c": 7.471}, "sites": [["Sr", "1a", 0, 0, 0], ["Mg", "1b", 0, 0, 0.5], ["Zn", "2d", "1/3", "2/3", 0.3078], ["Ga", "2d", "1/3", "2/3", 0.7092]], "relaxed_in": "r²SCAN", "starting_structure": "a calculated one from the Alexandria database"}, "values": {"plasma_frequency_eV": 4.93, "rms_fermi_velocity_1e5_m_per_s": 7.81, "resistivity_times_mean_free_path_1e-16_ohm_m2": 16.6, "lowest_plasma_frequency_eV": 4.47, "highest_plasma_frequency_eV": 5.14, "resistivity_times_mean_free_path_along_best_axis_1e-16_ohm_m2": 15.4, "resistivity_times_mean_free_path_along_worst_axis_1e-16_ohm_m2": 19.7}, "ground_state": {"method": "r²SCAN", "program": "dft", "energy_above_hull_meV_per_atom": 41, "magnetic_order": "none"}, "notes_on_the_results": {"notes": ["The plasma frequency is 5.14 eV in the ab plane and 4.47 along c, with a root mean square of 4.93. On their own k-mesh, these sums have 0.31 states per eV and atom at the Fermi level.", "The resistivity times λ is 15.4 × 10⁻¹⁶ Ω m² in the ab plane and 19.7 along c, with a harmonic mean of 16.6."]}, "run_times": {"this_property": ["r²SCAN single point with band energies, 2 runs (6 atoms, 450 k-points): 12 s (bands at 82 k-points) and 17 s (bands at 211 k-points) on 4 vCPUs (AMD EPYC).", "r²SCAN single point with band energies (6 atoms, 450 k-points, bands at 320 k-points): 11 s on 16 vCPUs (AMD EPYC).", "BoltzTraP2, band interpolation and Boltzmann transport, 2 runs (6 atoms, 6 bands): 12 s (211 irreducible k-points) and 14 s (82 irreducible k-points) on 4 vCPUs (Intel Xeon).", "Together these used 6.6 vCPU-minutes."]}}